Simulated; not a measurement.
{"formula": "BaGe4O9", "space_group": "P321", "property": "core-level binding energy in X-ray photoemission", "of": {"line": "Ba 3d5/2"}, "method": {"name": "HSE06 without the valence electrons' spin–orbit coupling, with a core electron taken out of one atom in a supercell of 84 atoms, and the valence electrons relaxed (ΔSCF)", "program": "dft", "known_error": "In our tests without moments, this calculation in HSE06 put 15 measured lines of elements past Ti too low by 0.4 to 2.8 eV, and in our runs it put the 3d lines of Ba and Cs about 5 eV below estimates that add r²SCAN's shift to the metal's measured line, so only differences between one element's crystals should be set against measurements."}, "notes": ["The hole leaves the supercell charged. The DFT code adds 0.61 eV for its periodic images, with the electrons' permittivity of 3.2 to 3.3 that it gives in r²SCAN.", "Counted from the valence band's top, an energy tells as much of that top as of the atom's charge, and a spectrum that is counted from the Fermi level would lie higher.", "The energies are the calculation's own, with no measured line to set their scale. In the supercell, the DFT code's search for a lower state of the electrons was off. Satellites, vibrations and surfaces are left out.", "The remaining notes are on the crystal's structure and ground state.", "The gap in r²SCAN is typically 20 to 30% too narrow, by our tests."], "structure": {"cell": {"a": 11.649, "c": 4.755}, "sites": [["Ba", "3e", 0.332, 0, 0], ["Ge", "1a", 0, 0, 0], ["Ge", "2d", "1/3", "2/3", 0.1011], ["Ge", "3f", 0.821, 0, 0.5], ["Ge", "6g", 0.1498, 0.6625, 0.5916], ["O", "3f", 0.5179, 0, 0.5], ["O", "6g", 0.0636, 0.1518, 0.2352], ["O", "6g", 0.1115, 0.7868, 0.6916], ["O", "6g", 0.182, 0.5885, 0.8752], ["O", "6g", 0.2502, 0.5137, 0.3256]], "relaxed_in": "r²SCAN", "starting_structure": "a calculated one from the Materials Project"}, "values": {"binding_energy_from_the_valence_band_top_eV": 773.2, "counted_from": "the valence band's top"}, "ground_state": {"method": "r²SCAN", "program": "dft", "energy_above_hull_meV_per_atom": 0, "magnetic_order": "none"}, "notes_on_the_results": {"notes": ["The same calculation in plain r²SCAN gives 776.93 eV. Part of that difference is the core's own, and alike in all of the element's crystals."]}, "run_times": {"this_property": ["HSE06 single point (42 atoms, 18 k-points): 36 s on 16 vCPUs (AMD EPYC).", "r²SCAN DFPT permittivity and Born charges with their ground state (42 atoms, 20 k-points, further k-points of its own for the field's response): 36 s on 16 vCPUs (AMD EPYC).", "pydefect, image-charge correction: 3 s on 4 vCPUs (AMD EPYC).", "HSE06 ΔSCF core-level binding energy from a ground state and a spin-polarised core-hole run (84 atoms, 9 k-points): 50 min on 32 vCPUs (AMD EPYC).", "r²SCAN single point (42 atoms, 18 k-points): 24 s on 4 vCPUs (AMD EPYC).", "r²SCAN ΔSCF core-level binding energy from a ground state and a spin-polarised core-hole run (84 atoms, 9 k-points): 3.4 min on 16 vCPUs (AMD EPYC).", "Together these used 28 vCPU-hours."]}}